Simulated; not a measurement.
{"series": "Al(CH2CHCH2)(C2H5)2*, on the clean faces of conductors", "what_changes": "the face", "about": "These values are gathered from the members' own records, and the series may have further members that aren't given here. A pair of members is compared in the methods that have both. The methods disagree on it if two put it in opposite orders, each by more than any stated margin, and it's otherwise too close to tell if one is within that margin. Signs are counted likewise. A percentage is null where the mean size is within the margin. Agreement between methods doesn't show that they're right.", "quantities": [{"quantity": "the energy of Al(CH2CHCH2)(C2H5)2(g) → Al(CH2CHCH2)(C2H5)2*, in eV", "methods_and_checks": ["Plane-wave PAW DFT. rev-vdW-DF2 made the structures and vibrations, from starts that learned potentials proposed, and r²SCAN+rVV10, optB88-vdW and RPBE are single points on those structures. optB88-vdW is close kin to rev-vdW-DF2, so their agreement shows little, and RPBE has no dispersion, so it binds large fragments too weakly. A star marks what is adsorbed. Each fragment is alone in its cell on a clean face, where a film that grows is crowded and rough. Energies are electronic, with no zero-point energy unless they say so. Against 9 binding energies of H, O and small molecules on Ru, Rh and Ir, derived from measurements, the mean absolute error was 0.33 eV (29% of the mean size) in rev-vdW-DF2, 0.49 (43%) in r²SCAN+rVV10, 0.33 (29%) in optB88-vdW and 0.29 (25%) in RPBE. In rev-vdW-DF2, all of them were too strong. RPBE's error is mostly that of NH₃ and two alkanes, which it binds too weakly or not at all. In rev-vdW-DF2, 7 differences between them of over 0.2 eV (0.61 on average) were 25% off, and 100% had the right sign. So rev-vdW-DF2 missed our pass mark (0.2 eV and 25%, with differences under 50% off and 85% right in sign). Trends between faces are barely tested. No measured case had a halogen, a precursor or a large ligand, or was on Mo or a compound. In all 26 whole reactions that were checked against tabulated enthalpies (of metal halides, carbonyls and RuO₄), all four methods put the way from the gaseous precursor to the film too far uphill, by a mean 1.6 to 1.9 eV a molecule (47% to 57% of the mean size). Their spread doesn't show this error, and how it's shared among the steps is unknown."], "members": [{"member": "CoAl(110)", "note": "It is 0.28 eV higher in rev-vdW-DF2 in the lowest pose found with no bond past the usual limit.", "rev-vdW-DF2": -2.85, "r²SCAN+rVV10": -3.08, "optB88-vdW": -2.75, "RPBE": -1.21}, {"member": "IrAl(110)", "rev-vdW-DF2": -2.94, "r²SCAN+rVV10": -3.39, "optB88-vdW": -2.77, "RPBE": -1.14}, {"member": "NiAl(100)", "note": "In DFT 1 of its 5 starts didn't stay whole, and the lowest of those became Al(C2H5)2* + CH2CHCH2*, so this minimum may be a high and short-lived one, whose energy is no guide to how strongly the face binds it.", "rev-vdW-DF2": -2.78, "r²SCAN+rVV10": -2.91, "optB88-vdW": -2.89, "RPBE": -1.22}, {"member": "NiAl(110)", "rev-vdW-DF2": -1.49, "r²SCAN+rVV10": -1.72, "optB88-vdW": -1.48, "RPBE": 0.12}, {"member": "Ni₂Al₃(10-11)", "rev-vdW-DF2": -2.33, "r²SCAN+rVV10": -2.47, "optB88-vdW": -2.4, "RPBE": -0.99}, {"member": "RhAl(110)", "rev-vdW-DF2": -2.36, "r²SCAN+rVV10": -2.68, "optB88-vdW": -2.25, "RPBE": -0.56}], "agreement": {"margin": 0.05, "all methods but RPBE": {"on_each_member's_sign": {"agree": 6, "disagree": 0}, "on_each_pair's_order": {"agree": 11, "disagree": 3, "too_close_to_tell": 1}}, "all methods": {"on_each_member's_sign": {"agree": 5, "disagree": 1}, "on_each_pair's_order": {"agree": 11, "disagree": 4}}, "r²SCAN+rVV10 against rev-vdW-DF2": {"on_each_member's_sign": {"agree": 6, "disagree": 0}, "on_each_pair's_order": {"agree": 14, "disagree": 0, "too_close_to_tell": 1}, "mean_difference": -0.25, "mean_absolute_difference_as_percent_of_the_mean_size": 10.2, "mean_absolute_difference_in_changes_between_members_as_percent_of_their_mean_size": 23.2}, "optB88-vdW against rev-vdW-DF2": {"on_each_member's_sign": {"agree": 6, "disagree": 0}, "on_each_pair's_order": {"agree": 11, "disagree": 2, "too_close_to_tell": 2}, "mean_difference": 0.035, "mean_absolute_difference_as_percent_of_the_mean_size": 3.9, "mean_absolute_difference_in_changes_between_members_as_percent_of_their_mean_size": 22.0}, "RPBE against rev-vdW-DF2": {"on_each_member's_sign": {"agree": 5, "disagree": 1}, "on_each_pair's_order": {"agree": 11, "disagree": 2, "too_close_to_tell": 2}, "mean_difference": 1.62, "mean_absolute_difference_as_percent_of_the_mean_size": 66.1, "mean_absolute_difference_in_changes_between_members_as_percent_of_their_mean_size": 33.0}}}]}